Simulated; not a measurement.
{"formula": "C4H9NaO7", "space_group": "P-1", "property": "effective masses", "method": {"name": "r²SCAN+rVV10 without spin–orbit coupling or phonons, as the bare bands' conductivity masses, averaged over each edge's carriers at 300 K", "program": "The DFT code and BoltzTraP2 26.3.1"}, "notes": ["A carrier's mass is the harmonic mean over directions.", "The distance to the next band is the least at one k-point, among the states within 0.1 eV of the edge.", "A density-of-states mass gives the effective density of states at 300 K, and can lie under the conductivity mass where a band isn't parabolic.", "Values are capped at 50 mₑ. A heavier mass is only rough, and the interpolation's noise can make it far too light.", "Coordinates of k are in the reciprocal axes of the conventional cell.", "The remaining notes are on the crystal's structure and ground state.", "The gap in r²SCAN+rVV10 is typically 20 to 30% too narrow, by our tests."], "caution": "Some of these results are doubtful; see the notes after them.", "values": {"electron_mass_mₑ": 4.0, "electron_masses_by_direction_mₑ": {"at 4° from [110]": 2.0, "at 2° from [1−10]": 4.0, "normal to the ab plane": "over 50"}, "electron_density_of_states_mass_mₑ": 4.7, "effective_density_of_conduction_states_at_300_K_per_cm3": 2.5e+20, "conduction_bottom_at": "zone-boundary point k = (0.5, 0, 0)", "distance_to_the_next_conduction_band_eV": 0.63, "hole_mass_mₑ": "over 50", "hole_masses_by_direction_mₑ": {"at 4° from [101]": 30, "at 18° from [110]": "over 50", "at 25° from [1−1−1]": "over 50"}, "hole_density_of_states_mass_mₑ": 27, "effective_density_of_valence_states_at_300_K_per_cm3": 3.6e+21, "valence_top_at": "zone-boundary point k = (0, 0.5, −0.5)", "distance_to_the_next_valence_band_eV": 0.0}, "structure": {"cell": {"a": 5.858, "b": 6.078, "c": 11.143, "alpha": 103.76, "beta": 91.23, "gamma": 99.19}, "sites": [["Na", "2i", 0.2465, 0.4596, 0.0691], ["H", "2i", 0.0928, 0.2479, 0.4947], ["H", "2i", 0.1761, 0.1637, 0.2309], ["H", "2i", 0.1832, 0.8993, 0.0473], ["H", "2i", 0.1801, 0.7894, 0.906], ["H", "2i", 0.2408, 0.3621, 0.8272], ["H", "2i", 0.3644, 0.1642, 0.8366], ["H", "2i", 0.4231, 0.6904, 0.3574], ["H", "2i", 0.432, 0.1593, 0.199], ["H", "2i", 0.4809, 0.2266, 0.4306], ["C", "2i", 0.0571, 0.6888, 0.3503], ["C", "2i", 0.1897, 0.8077, 0.6485], ["C", "2i", 0.2837, 0.7165, 0.4193], ["C", "2i", 0.3385, 0.7643, 0.5413], ["O", "2i", 0.0271, 0.2029, 0.3693], ["O", "2i", 0.0485, 0.6382, 0.2364], ["O", "2i", 0.131, 0.2847, 0.5908], ["O", "2i", 0.1421, 0.7533, 0.9843], ["O", "2i", 0.2781, 0.1572, 0.1621], ["O", "2i", 0.2881, 0.8525, 0.7548], ["O", "2i", 0.3773, 0.3293, 0.8676]], "relaxed_in": "r²SCAN+rVV10", "starting_structure": "a measured one from the Crystallography Open Database"}, "ground_state": {"method": "r²SCAN+rVV10", "program": "dft", "energy_above_hull_meV_per_atom": 103, "magnetic_order": "none"}, "notes_on_the_results": {"notes": ["The conduction band comes within 0.02 eV of its bottom at the zone-boundary point k = (0.5, 0, −0.5) too.", "Electrons, whose edge lies at the zone-boundary point k = (0.5, 0, 0): 2.02 mₑ at 4° from [110], 4.00 at 2° from [1−10] and 390 normal to the ab plane, with a harmonic mean of 4.01. Their band comes within 0.02 eV of that edge at the zone-boundary point k = (0.5, 0, −0.5), where the gap counts as direct. Their density-of-states mass, with all bands and valleys, is 4.69 mₑ. At the edge's own wavevector, the next band lies 0.88 eV higher. Among the states within 0.1 eV of the edge, that vertical distance falls to about 0.63 eV.", "The valence band comes within 0.02 eV of its top at the zone-boundary point k = (0.5, 0, −0.5) too.", "Holes, whose edge lies at the zone-boundary point k = (0, 0.5, −0.5): 30.1 mₑ at 4° from [101], 100 at 18° from [110] and 110 at 25° from [1−1−1], with a harmonic mean of 58. Their band comes within 0.02 eV of that edge at the zone-boundary point k = (0.5, 0, −0.5), where the gap counts as direct. Their density-of-states mass, with all bands and valleys, is 27.3 mₑ. At the edge's own wavevector, the next band lies 0.07 eV lower. Among the states within 0.1 eV of the edge, that vertical distance falls to zero.", "HSE06 puts the valence top at zone-boundary point k = (0.5, 0, 0), so the holes' masses may differ from these."], "on_the_method": {"known_error": "We have no test on bands as narrow as its electrons' and holes', whose masses depend strongly on the functional, and whose real carriers often hop as small polarons."}}, "run_times": {"this_property": ["r²SCAN+rVV10 single point with band energies, 5 runs (42 atoms, 30 k-points): from 8 s (bands at 1 k-point) to 41 s (bands at 320 k-points) on 16 vCPUs (AMD EPYC), summing to 1.9 min.", "BoltzTraP2, band interpolation and Boltzmann transport (42 atoms, 12 bands, 335 irreducible k-points): 5 s on 4 vCPUs (Intel Xeon).", "Together these used 30 vCPU-minutes."]}}